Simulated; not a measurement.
{"formula": "Ba3CaLa2Cu6O13", "space_group": "Cm", "property": "relaxed structure and formation energy", "method": {"name": "r²SCAN", "program": "dft", "known_error": "On oxides and halides in our tests, it missed measured formation enthalpies by 0.07 eV per atom and volumes by 1% on average. Its competing phases and elements may have used any of our builds. Put on one zero, their energies agreed within 0.13 meV per atom in nine of ten, but about one magnetic run in fifty ended in another state."}, "notes": ["A learned potential took the relaxation's first steps, and DFT finished it. No distortion of lower symmetry was looked for, except any that an order of spins or orbitals brings, so the crystal may be unstable against one.", "The hull is built from a list of measured and predicted phases of these elements, in the same method. Most of those were relaxed by a learned potential and then loosely by DFT, which in a few left the potential's cell as it was.", "In our tests the cohesive energies of 22 transition metals missed by 0.4 eV per atom on average, and a compound carries its elements' errors in proportion.", "A label such as Ba1 counts that element's sites, in the structure's order.", "r²SCAN binds monovalent Cu in oxides too weakly against divalent Cu and the metal, by about 0.1 eV for each Cu atom in our test against measurement. So it makes Cu₂O unstable against CuO and Cu, though the real one is stable.", "r²SCAN can choose the wrong magnetic order, or give one to a crystal that really has none."], "caution": "Some of these results are doubtful; see the notes after them.", "structure": {"cell": {"a": 7.746, "b": 7.872, "c": 12.231, "beta": 107.35}, "sites": [["Ba", "2a", 0, 0, 0], ["Ba", "2a", 0.1974, 0, 0.3721], ["Ba", "2a", 0.5117, 0, 0.0088], ["Ca", "2a", 0.6983, 0, 0.3898], ["La", "2a", 0.3533, 0, 0.686], ["La", "2a", 0.8536, 0, 0.6854], ["Cu", "4b", 0.0298, 0.2508, 0.531], ["Cu", "4b", 0.1753, 0.2494, 0.8383], ["Cu", "4b", 0.3561, 0.2689, 0.1972], ["O", "2a", 0.0305, 0, 0.543], ["O", "2a", 0.168, 0, 0.8224], ["O", "2a", 0.5436, 0, 0.5545], ["O", "2a", 0.668, 0, 0.8246], ["O", "2a", 0.8184, 0, 0.225], ["O", "4b", 0.2679, 0.2406, 0.0431], ["O", "4b", 0.2896, 0.2509, 0.5501], ["O", "4b", 0.4175, 0.2503, 0.822], ["O", "4b", 0.4739, 0.2072, 0.3422]], "relaxed_in": "r²SCAN", "before_relaxation": {"source": "a calculated one from the Alexandria database", "space_group": "Cm", "cell": {"a": 7.808, "b": 7.948, "c": 12.388, "beta": 107.27}, "sites": [["Ba", "2a", 0, 0, 0], ["Ba", "2a", 0.1982, 0, 0.3742], ["Ba", "2a", 0.5112, 0, 0.0082], ["Ca", "2a", 0.6986, 0, 0.3909], ["La", "2a", 0.354, 0, 0.6871], ["La", "2a", 0.8538, 0, 0.6863], ["Cu", "4b", 0.0306, 0.2508, 0.533], ["Cu", "4b", 0.1741, 0.2495, 0.8356], ["Cu", "4b", 0.358, 0.2665, 0.1996], ["O", "2a", 0.03, 0, 0.5452], ["O", "2a", 0.1676, 0, 0.8208], ["O", "2a", 0.5454, 0, 0.5568], ["O", "2a", 0.6668, 0, 0.8233], ["O", "2a", 0.8299, 0, 0.2276], ["O", "4b", 0.2686, 0.2401, 0.0464], ["O", "4b", 0.291, 0.2503, 0.5535], ["O", "4b", 0.4167, 0.2503, 0.8202], ["O", "4b", 0.4759, 0.2064, 0.3444]]}}, "values": {"formation_energy_eV_per_atom": -2.057, "energy_above_hull_meV_per_atom": 34, "cohesive_energy_eV_per_atom": 5.11, "band_gap_eV": 0.3, "density_g_per_cm3": 6.15, "volume_Å3_per_atom": 14.24, "magnetic_order": "antiferromagnetic", "kind_of_order_is_decided_in_this_method": true, "net_moment_μB_per_formula_unit": 0.0, "dimensions_of_bonding": 3, "is_polar": true, "nearest_neighbours_Å": {"Cu–O": 1.8, "Ca–O": 2.33, "La–O": 2.46, "Ba–O": 2.74}, "neighbours": {"Ba1": "9 O (8 at 2.74 to 2.87 and 1 at 3.44 Å) and 6 Cu (2 at 3.34, 2 at 3.35 and 2 at 3.46 Å)", "Ba2 and Ba3": "9 O at 2.77 to 2.98 Å", "Ca": "7 O at 2.33 to 2.71 Å [2 more O at 3.31 Å]", "La1 and La2": "8 O at 2.46 to 2.59 Å [LaO₈ cube]", "Cu1": "5 O (4 at 1.94 to 1.98 and 1 at 2.24 Å) [CuO₅ square pyramid]", "Cu2": "5 O (4 at 1.94 to 1.98 and 1 at 2.39 Å) [CuO₅ square pyramid]", "Cu3": "3 O (1 at 1.80, 1 at 1.82 and 1 at 1.89 Å) [CuO₃, flat, with angles of 98, 106 and 156°]", "O1, O3 and O7": "2 Cu at 1.94 to 1.98 Å (164 to 172° apart), 2 La at 2.46 to 2.59 Å, 1 Ca at 2.63 to 2.71 Å and 1 Ba at 2.77 to 2.93 Å", "O2, O4 and O8": "2 Cu at 1.94 to 1.98 Å (169 to 171° apart), 2 La at 2.50 to 2.53 Å and 2 Ba at 2.82 to 2.94 Å", "O5": "2 Cu at 1.89 Å (149° apart), 1 Ca at 2.46 Å and 3 Ba (1 at 2.95, 1 at 2.98 and 1 at 3.44 Å)", "O6": "2 Cu at 1.82 and 2.39 Å (170° apart) and 4 Ba (1 at 2.74, 2 at 2.79 and 1 at 2.87 Å)", "O9": "2 Cu at 1.80 and 2.24 Å, 1 Ca at 2.33 Å and 2 Ba at 2.80 and 2.84 Å"}, "shortest_distances_of_other_pairs_Å": {"Ca–Cu": 3.14, "La–Cu": 3.28, "Ba–Cu": 3.3, "Ca–La": 3.45, "Cu–Cu": 3.59, "Ba–La": 3.67, "Ba–Ba": 3.82, "Ba–Ca": 3.82, "La–La": 3.87}, "lowest_mixture_of_other_formulas": [{"formula": "Ba2LaCu4O8", "space_group": "Cmmm", "share_of_atoms": 0.45, "formation_energy_eV_per_atom": -1.875, "structure_is_by_analogy": true}, {"formula": "Ba2LaCu3O6", "space_group": "P4/mmm", "share_of_atoms": 0.36, "formation_energy_eV_per_atom": -2.101, "structure_is_from": "the Materials Project"}, {"formula": "Ca2CuO3", "space_group": "Immm", "share_of_atoms": 0.12, "formation_energy_eV_per_atom": -2.418, "structure_is_from": "the Materials Project"}, {"formula": "La2CuO4", "space_group": "I4/mmm", "share_of_atoms": 0.07, "formation_energy_eV_per_atom": -2.874, "structure_is_from": "the Materials Project"}], "energy_above_that_mixture_meV_per_atom": 34}, "notes_on_the_results": {"notes": ["Through their 9 O, Ba1 and Ba3 each share faces with 4 Ba, 1 La and 4 Cu, edges with 2 Cu, and corners with 5 Ba, 1 Ca, 4 La and 2 Cu. Through its 9 O, Ba2 shares faces with 1 Ca, 1 La and 4 Cu, edges with 3 Ca and 2 Cu, and corners with 6 Ba, 4 La and 2 Cu. Through its 7 O, Ca shares faces with 1 Ba, 1 La and 2 Cu, edges with 3 Ba and 2 Cu, and corners with 2 Ba, 4 La and 4 Cu. Through its 8 O, La1 shares faces with 2 Ba, edges with 4 La and 8 Cu, and corners with 4 Ba and 4 Ca. Through its 8 O, La2 shares faces with 1 Ba and 1 Ca, edges with 4 La and 8 Cu, and corners with 8 Ba. Through its 5 O, Cu1 shares faces with 2 Ba and 1 Ca, edges with 1 Ca and 4 La, and corners with 5 Cu (Cu–O–Cu 149 to 172°). Through its 5 O, Cu2 shares faces with 4 Ba, edges with 4 La, and corners with 5 Cu (Cu–O–Cu 169 to 171°). Through its 3 O, Cu3 shares edges with 3 Ba, and corners with 3 Ba, 2 Ca and 3 Cu (Cu–O–Cu 149 to 170°).", "The formation energy is relative to bcc Ba, fcc Ca, double hcp La, fcc Cu and O₂ molecules.", "Another structure of this formula, one from the Materials Project in space group Cm too but with its atoms arranged differently, lies 11 meV per atom below the crystal. That structure has a formation energy of −2.069 eV per atom and 14.2 Å³ per atom, and is listed with 25 atoms in its primitive cell. On its own mesh of k-points, that structure's gap is 0.3 eV in r²SCAN (a full calculation may find another magnetic order, and a gap that differs by about 1 eV).", "Whether the band gap is direct is left open, since the calculated cell is nearly 2 copies of a smaller one, whose bands it folds together.", "Without a U, the gap in r²SCAN of a compound with moments on an open d shell can be several times too narrow."]}, "run_times": {"relaxation_and_ground_state": ["The learned potential PET-MAD, first guess at the structure, which DFT may not use (25 atoms): 12 s on 4 vCPUs (Intel Xeon).", "r²SCAN single point, 3 runs (25 atoms, 24 k-points, spin-polarised): 58 to 79 s each on 4 vCPUs (Intel Xeon), summing to 3.4 min.", "r²SCAN single point, 54 runs: from 8 s (25 atoms, 75 k-points, light settings) to 2.4 min (25 atoms, 120 k-points, spin-polarised) on 16 vCPUs, summing to 43 min.", "r²SCAN relaxation, 7 runs (25 atoms, spin-polarised): from 98 s (48 k-points, 6 steps) to 3.2 min (120 k-points, 8 steps) on 16 vCPUs (Intel Xeon), summing to 16 min.", "r²SCAN single point, 10 runs (25 atoms, 75 k-points, spin-polarised, light settings): 81 s to 5.0 min each on 16 vCPUs, summing to 28 min.", "r²SCAN single point with band energies, 2 runs (25 atoms, 120 k-points, spin-polarised): 2.1 min (bands at 43 k-points) and 5.0 min (bands at 198 k-points) on 16 vCPUs (Intel Xeon).", "Together these used 25 vCPU-hours."]}}